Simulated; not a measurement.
{"molecule": "Sn(MeCp)2", "what": "The cross section and rate for the ionisation of bis(methylcyclopentadienyl)tin by electrons, with its polarisability, in the gas", "formula": "C12H14Sn", "ligands": {"MeCp": "methylcyclopentadienyl"}, "about": "Each species is calculated as one molecule in vacuum, in its lowest form found. Molecules are chosen to fill series, and some have never been made.", "series": ["The ions of M(MeCp)2, in the gas", "The ions of SnX2, in the gas"], "method": {"structure": "The lowest form found of the neutral, a singlet, from starts that the learned potential OrbMol-v2 proposed. It was relaxed in ωB97X-D3(BJ), in PySCF.", "cross_section": "The binary-encounter-Bethe (BEB) model of Kim and Rudd (Phys. Rev. A 50, 3954), a formula with no fitted constant, on the binding and kinetic energies of Hartree–Fock orbitals from PySCF 2.15.1. Those are in def2-TZVP. The level with the largest share (99%) of the orbital that ωB97X-D3(BJ)'s ion lacks is moved to ωB97M-V's vertical ionisation energy, as is any that lies above that, and the others keep Hartree–Fock's energies, which are often too deep. The rates depend strongly on those levels, so they're rougher than the peak. It's the total over all the ions that a collision gives, but leaves out excitation followed by autoionisation. Orbitals of like energies are listed together. Atoms beyond Ne have that basis uncontracted, and SBKJC core potentials, after Huo and Kim (Chem. Phys. Lett. 319, 576). Ionisation from those cores is left out.", "on_G₀W₀'s_levels": "The same sum, on ωB97X-D3(BJ)'s orbitals in that basis, with their binding energies from PySCF's G₀W₀ (density-fitted, by analytic continuation), and with no level moved. Each estimates a band of the photoelectron spectrum, without spin–orbit coupling, though beyond about 20 eV a real band often breaks up into satellites. Levels that DFT puts deeper than 40 eV only keep DFT's energies, and are marked so. A level's make-up is Löwdin's, in the free atoms' orbitals.", "dipole_and_polarisability": "ωB97M-V without its VV10 term, in PySCF, with all electrons in x2c-TZVPPall and diffuse functions. The polarisability is the electronic part alone, from the dipole in small static fields."}, "checks_against_measurements": ["On 13 measured peak cross sections of main-group molecules (etchants, CO2 and halides of Si, Ga, Ge and Sn), BEB on Hartree–Fock's levels is off by a mean of 1.54 Å² (20.6%), and it misses the limits that were set beforehand (20% in values, 50% in their differences, and 85% of those with the right sign). Its mean signed error is -9.8%, and its largest is 3.71 Å². Its differences between related molecules are 38% off, and 10 of the 11 that are clearly not zero have the right sign. On those 13, BEB on G₀W₀'s levels is off by 22.7%, and misses the limits too. On 7 more (alcohols, oxides of nitrogen and C2H2), which are too few to judge, the two are off by 12.5% and 20.6%, or 16.1% and 19.5% with a rough value for SiMe4.", "The rates, and the cross sections away from the peak, aren't checked.", "On 240 measured photoelectron bands up to 20 eV, of 50 small closed-shell molecules with no metal (matched in order), G₀W₀ is off by a mean of 0.24 eV (1.6%) and at most 1.0 eV, which passes the limit of 3% that was set beforehand. On 58 measured first bands of closed shells, many with heavy atoms, G₀W₀ is off by a mean of 0.15 eV (1.3%) and at most 0.5 eV, which passes the limit of 3% that was set beforehand. Radicals' aren't checked.", "On 16 measured polarisabilities (of hydrides, halides, three metallocenes and OsO4), ωB97M-V is off by a mean of 0.31 Å³ (3.6%), which passes the limit of 6% that was set beforehand, as do its trends. It had no case like this one, so this counts as unchecked."], "vertical_ionisation_energy_eV": {"ωB97M-V": 7.68, "PBE0-D3(BJ)": 7.39, "r²SCAN-D4": 7.25, "B2GP-PLYP-D3(BJ)": 7.52}, "Hartree–Fock_orbitals_[binding_eV,kinetic_eV,electrons]": [[7.8, 29.2, 4, "moved to the ionisation energy"], [9.0, 19.2, 2], [9.2, 24.5, 4], [13.4, 35.8, 4], [13.9, 36.9, 4], [14.1, 28.3, 2], [14.5, 34.6, 8], [15.2, 25.3, 2], [15.7, 28.0, 4], [15.8, 24.6, 2], [17.3, 16.8, 2], [18.3, 30.3, 4], [19.5, 33.3, 4], [20.0, 34.8, 4], [24.4, 39.3, 4], [25.8, 40.7, 4], [27.6, 37.5, 4], [31.7, 37.3, 4], [305.5, 435.9, 24]], "BEB_cross_section_Å²": {"8 eV": 0.161, "10 eV": 1.8, "12 eV": 4.0, "15 eV": 7.12, "20 eV": 13.6, "30 eV": 23.1, "50 eV": 30.5, "70 eV": 31.7, "100 eV": 30.4, "200 eV": 23.6, "500 eV": 13.6, "1000 eV": 8.19}, "its_peak": {"eV": 69, "Å²": 31.7}, "BEB_rate_coefficient_for_Maxwellian_electrons_m³_per_s": {"kT = 2 eV": {"value": 2e-15, "with_the_methods'_highest_and_lowest_ionisation_energies": [2e-15, 2.5e-15]}, "kT = 3 eV": {"value": 1.1e-14, "with_the_methods'_highest_and_lowest_ionisation_energies": [1.1e-14, 1.3e-14]}, "kT = 5 eV": {"value": 5.7e-14, "with_the_methods'_highest_and_lowest_ionisation_energies": [5.7e-14, 6.1e-14]}, "kT = 10 eV": {"value": 2.5e-13, "with_the_methods'_highest_and_lowest_ionisation_energies": [2.5e-13, 2.6e-13]}}, "on_G₀W₀'s_levels": {"G₀W₀_levels_[binding_eV,kinetic_eV,electrons,make-up]": [[7.7, 31.2, 4, "96% C 2p"], [8.8, 22.4, 2, "54% C 2p, 22% Sn 5p"], [9.0, 25.6, 4, "70% C 2p"], [12.2, 36.5, 4, "74% C 2p, 24% H 1s"], [12.5, 39.0, 4, "87% C 2p"], [12.9, 35.9, 4, "76% C 2p, 20% H 1s"], [13.0, 27.2, 2, "76% C 2p"], [13.2, 35.2, 4, "70% C 2p, 27% H 1s"], [14.1, 25.4, 2, "59% C 2p, 30% H 1s"], [14.3, 29.4, 2, "61% C 2p, 33% H 1s"], [14.4, 24.8, 2, "75% C 2p"], [14.7, 27.7, 2, "58% C 2p, 36% H 1s"], [15.4, 17.5, 2, "63% C 2p, 26% Sn 5s"], [16.4, 31.5, 4, "64% C 2p, 21% H 1s"], [17.4, 33.8, 6, "52% C 2p, 24% H 1s"], [17.7, 35.1, 2, "53% C 2p, 22% C 2s"], [21.0, 40.3, 4, "47% C 2s, 30% C 2p"], [21.9, 41.4, 4, "54% C 2s, 30% C 2p"], [23.6, 38.1, 4, "56% C 2s, 23% C 2p"], [26.4, 37.7, 4, "66% C 2s, 23% C 2p"], [279.5, 435.4, 24, "99% C 1s", "DFT's"]], "BEB_cross_section_Å²": {"8 eV": 0.125, "10 eV": 1.81, "12 eV": 3.96, "15 eV": 8.17, "20 eV": 16.0, "30 eV": 26.8, "50 eV": 34.7, "70 eV": 35.8, "100 eV": 34.1, "200 eV": 26.2, "500 eV": 15.1, "1000 eV": 9.04}, "its_peak": {"eV": 66, "Å²": 35.8}, "BEB_rate_coefficient_for_Maxwellian_electrons_m³_per_s": {"kT = 2 eV": 2.1e-15, "kT = 3 eV": 1.3e-14, "kT = 5 eV": 6.4e-14, "kT = 10 eV": 2.9e-13}, "agreement": "Its first level, at 7.68 eV, is within 1% of ωB97M-V's vertical ionisation energy. Its peak is 13% above that on Hartree–Fock's levels, and its rate at kT = 3 eV is 9% above theirs."}, "in_ωB97M-V": {"dipole_moment_D": 0.27, "mean_polarisability_Å³": 27.1}, "atoms_in_ωB97X-D3(BJ)_Å": "Sn 0.000 0.000 0.000; C -1.835 -1.311 1.163; C -2.466 -0.639 0.069; C -3.038 -1.282 -1.165; C -2.592 0.731 0.442; C -2.075 0.894 1.751; C -1.604 -0.357 2.199; H -1.646 -2.384 1.222; H -2.975 -0.613 -2.038; H -2.516 -2.218 -1.413; H -4.103 -1.530 -1.015; H -3.040 1.511 -0.177; H -2.013 1.835 2.300; H -1.136 -0.565 3.162; C 2.181 -1.468 -0.725; C 0.956 -2.073 -1.131; C 0.426 -3.405 -0.673; C 0.412 -1.253 -2.169; C 1.317 -0.175 -2.405; C 2.402 -0.315 -1.517; H 2.845 -1.856 0.051; H 0.897 -4.225 -1.241; H -0.661 -3.483 -0.827; H 0.633 -3.580 0.394; H -0.493 -1.470 -2.738; H 1.180 0.621 -3.139; H 3.248 0.369 -1.427", "run_times": ["ωB97X-D3(BJ) relaxations of a neutral species, with its vibrations, and its single points in four functionals and with spin–orbit coupling, and its ions at that structure, its Hartree–Fock orbitals and its dipole in small fields, in PySCF (27 atoms): 1,903 s on 16 vCPUs (Intel Xeon).", "ωB97X-D3(BJ) single points of a neutral and its cation, with the neutral's Hartree–Fock orbitals and G0W0 levels, in PySCF (27 atoms): 431 s on 16 vCPUs (AMD EPYC)."]}